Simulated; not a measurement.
{"step": "IrCl(CO)3* + B* → Ir(CO)3* + BCl*", "face": "Ir(111)", "about": "Part of a network of reactions for the thermal atomic layer deposition of Ir on itself. The slab was cut from the crystal at rev-vdW-DF2's lattice (a = 3.859 Å), and is 11.1 Å thick, with its lowest 67% of atoms held. In rev-vdW-DF2's tests of this slab with Cl, CO and an adatom, a finer k-mesh than the energies' moved an energy of adsorption by up to 0.02 eV (1.0%), a wider cell (where the site was the same) by 0.05 eV (2.3%), and more held layers by 0.06 eV (2.9%), where the percentages are of those energies' mean size.", "method": "Plane-wave PAW DFT in our DFT code. rev-vdW-DF2 made the structures and vibrations, from starts that learned potentials proposed, and r²SCAN+rVV10, optB88-vdW and RPBE are single points on those structures. optB88-vdW is close kin to rev-vdW-DF2, so their agreement shows little, and RPBE has no dispersion, so it binds large fragments too weakly. A star marks what is adsorbed. Each fragment is alone in its cell on a clean face, where a film that grows is crowded and rough. Energies are electronic, with no zero-point energy unless they say so. The slab is Ir96, with its lowest 64 atoms held, in a cell of 1.03 nm² by 30 Å, with a dipole correction. Its k-mesh is 2×2 shifted for structures and 3×3 shifted for energies, which are extrapolated from a Gaussian smearing of 0.2 eV. Each energy had a search for lower electronic states. rev-vdW-DF2's also tested for a magnet, and the other methods have spin only where it found one. Wavenumbers are with the slab held still, so by the reduced mass the stretch of a bond to one of its atoms is too low, by up to about half where that atom is much the lighter. Reactants and products are each at their lowest found, and apart, from runs that aren't among those timed here. For a metal complex that any cycle doses, a whole silane, H2, O2, O3 and N2O, that is only among the forms in which it lands from the gas. Atoms count as bonded within 1.22 times the sum of their covalent radii plus 0.1 Å, and hollows of different stacking aren't told apart.", "search": "The learned potential PET-MAD began 18 scans and 40 guesses with the bonds half made, and refined the lowest, which it also tried at 24 other places. Another learned potential climbed from 32 copies of the lowest tops. DFT tried 4 of the lowest paths, and a lower one may exist. Moves between sites and conformers are taken to be faster than the step. One calculator jumped between all these structures, which is the likely cause of any warning on its trajectory's energy.", "known_errors": ["Against 15 barriers of small molecules on Ru, Rh, Ir and NiAl, derived from measurements (three are those of functionals that match molecular beams, one of them RPBE), the mean absolute error was 0.41 eV (46% of the mean size) in rev-vdW-DF2, 0.50 (55%) in r²SCAN+rVV10, 0.35 (39%) in optB88-vdW and 0.16 (18%) in RPBE. On average rev-vdW-DF2 put the 7 from the gas 0.56 eV (77%) too low, the 5 splittings on the surface 0.29 eV (31%) too low and the 3 recombinations 0.28 eV (22%) too high. In rev-vdW-DF2, 29 differences between them of over 0.2 eV (0.87 on average) were 58% off, and 86% had the right sign. So rev-vdW-DF2 missed our pass mark (0.2 eV and 25%, with differences under 50% off and 85% right in sign). RPBE met it. Trends between faces are barely tested. No measured case had a halogen, a precursor or a large ligand, or was on Mo or a silicide.", "In all 26 whole reactions that were checked against tabulated enthalpies (of metal halides, carbonyls and RuO₄), all four methods put the way from the gaseous precursor to the film too far uphill, by a mean 1.6 to 1.9 eV a molecule (47% to 57% of the mean size). Their spread doesn't show this error, and how it's shared among the steps is unknown.", "A random 162 steps were searched again on PET-MAD alone, about three times as hard and from another seed. In rev-vdW-DF2 its top was over 0.1 eV lower (about 14% of a typical barrier) in 24, and that much higher in 11. Only 10 of the lower ones were converged saddles that lead to the products, and those were at most 0.5 eV lower.", "As a test of the program alone, VASP made r²SCAN+rVV10 single points on the same structures for 1099 steps of smaller fragments without spin. Its barriers differed from our DFT code's by a mean 0.004 eV (0.6% of their mean size), and by at most 0.03."], "outcome": "The top is a saddle that was converged on DFT's forces, with a negative curvature along its mode. DFT relaxations from its two sides gave the structures before and after it. Those could stop at 0.05 eV/Å, so either may be a shelf and no true minimum.", "top_above_the_reactants_eV": {"rev-vdW-DF2": 0.56, "r²SCAN+rVV10": 0.69, "optB88-vdW": 0.58, "RPBE": 0.55, "range": "0.14 eV, 24% of their mean size (0.13 eV without RPBE)"}, "reaction_energy_eV": {"rev-vdW-DF2": -0.8, "r²SCAN+rVV10": -0.59, "optB88-vdW": -0.86, "RPBE": -1.34, "range": "0.75 eV, 84% of their mean size (0.27 eV without RPBE)", "signs": "agree"}, "rates": {"about": "By transition-state theory, at kT/h over the highest in free energy of the top and the two sides, with no tunnelling, diffusion or count of equivalent paths. Where two fragments meet, a constant is per site, and is to be multiplied by both coverages. The adsorbate's atoms vibrate harmonically on a rigid slab, with imaginary modes and those under 50 cm⁻¹ raised to that, which understates the entropy of what is loosely bound.", "°C": [200, 300, 400], "forward": {"rev-vdW-DF2_zero_point_change_to_the_top_eV": -0.01, "rev-vdW-DF2_prefactor_over_the_top_at_300_°C_per_s": "3.2e+12", "log10_rate_constant_per_s": {"rev-vdW-DF2": [6.7, 7.7, 8.4], "r²SCAN+rVV10": [5.2, 6.5, 7.4], "optB88-vdW": [6.5, 7.5, 8.3], "RPBE": [6.8, 7.8, 8.5], "range": [1.6, 1.3, 1.1], "range_without_RPBE": [1.5, 1.2, 1.0]}}, "backward": {"rev-vdW-DF2_zero_point_change_to_the_top_eV": -0.01, "rev-vdW-DF2_prefactor_over_the_top_at_300_°C_per_s": "3.5e+11", "log10_rate_constant_per_s": {"rev-vdW-DF2": [-2.8, -0.3, 1.4], "r²SCAN+rVV10": [-2.0, 0.4, 2.0], "optB88-vdW": [-3.6, -1.0, 0.9], "RPBE": [-8.5, -5.0, -2.5], "range": [6.5, 5.4, 4.5], "range_without_RPBE": [1.6, 1.4, 1.1]}}}, "in_rev-vdW-DF2": {"apart": {"IrCl(CO)3*": "Ir to 3 Ir; C to 1 Ir (×2); Cl to 1 Ir", "B*": "B to 3 Ir", "Ir(CO)3*": "Ir to 3 Ir; C to 1 Ir", "BCl*": "B to 3 Ir"}, "along_the_path": {"before": {"eV_against_the_top_on_the_structures_mesh": -0.04, "parting_Ir1–Cl8_Å": 2.56, "forming_Cl8–B9_Å": 2.94, "bonded": "Ir to 3 Ir; C to 1 Ir (×2); Cl to 1 Ir; B to 3 Ir"}, "top": {"eV_against_the_top_on_the_structures_mesh": 0.0, "parting_Ir1–Cl8_Å": 2.75, "forming_Cl8–B9_Å": 2.52, "bonded": "Ir to 3 Ir; C to 1 Ir (×2); Cl to 1 Ir; B to 3 Ir"}, "after": {"eV_against_the_top_on_the_structures_mesh": -1.23, "parting_Ir1–Cl8_Å": 4.34, "forming_Cl8–B9_Å": 1.74, "bonded": "Ir to 3 Ir; C to 1 Ir (×2); B to 3 Ir"}}, "at_the_top": {"bonds_to_the_slab_Å": {"Ir1–Ir(s)": [2.68, 2.78, 2.82], "C2–Ir(s)": [2.03], "C6–Ir(s)": [2.02], "Cl8–Ir(s)": [2.44], "B9–Ir(s)": [1.98, 1.99, 2.11]}, "own_bonds_Å": {"Ir1–C2": 2.02, "C2–O3": 1.18, "Ir1–C4": 1.89, "C4–O5": 1.15, "Ir1–C6": 2.0, "C6–O7": 1.19, "Ir1–Cl8": 2.75}, "bader_charge_e": 0.02, "bader_charges_e": {"Ir1": 0.48, "C2": 0.85, "O3": -1.07, "C4": 0.97, "O5": -1.07, "C6": 0.82, "O7": -1.08, "Cl8": -0.35, "B9": 0.47}, "work_function_eV": {"clean": 5.75, "with_it": 6.04}, "d_band_centre_of_the_bonded_atoms_when_clean_eV": -2.13, "largest_move_of_a_slab_atom_Å": 0.18, "wavenumbers_cm-1": "94i 41 52 59 66 79 87 114 121 223 225 240 377 401 415 418 425 448 472 478 487 552 554 585 1768 1803 2018", "structure_Å": "Ir1 0.00 0.00 2.32; C2 -0.60 -1.93 2.16; O3 -0.96 -2.73 2.94; C4 0.21 0.39 4.15; O5 0.34 0.66 5.27; C6 -1.84 0.78 2.18; O7 -2.68 1.11 2.96; Cl8 2.44 -1.25 2.52; B9 2.47 -3.40 1.21; Ir(s) -0.32 -1.72 0.16; Ir(s) -1.67 0.73 0.16; Ir(s) 1.13 0.72 -0.01; Ir(s) 2.49 -1.61 0.11; Ir(s) 1.01 -4.10 0.05; Ir(s) 3.94 -4.09 0.06"}}, "run_times": ["a search for a fragment's poses with the learned potential PET-MAD (104 atoms): 757 s on 16 vCPUs (AMD EPYC).", "a search for a step's saddles with the learned potential PET-MAD (105 atoms): 3,178 s on 16 vCPUs (Intel Xeon).", "rev-vdW-DF2 search for a saddle and its ends in our DFT code, with the learned potential PET-MAD choosing the steps, 2 runs (105 atoms): 772 to 1,858 s each on 16 vCPUs (AMD EPYC, Intel Xeon).", "rev-vdW-DF2 relaxation of a slab in our DFT code (96 atoms): 58 s on 16 vCPUs (AMD EPYC).", "rev-vdW-DF2 single point on a slab in our DFT code, with a search for lower electronic states, 3 runs (96 to 105 atoms): 37 to 514 s each on 16 vCPUs (AMD EPYC).", "r²SCAN+rVV10 single point on a slab in our DFT code, with a search for lower electronic states, 2 runs (96 to 105 atoms): 276 to 311 s each on 16 vCPUs (AMD EPYC).", "optB88-vdW single point on a slab in our DFT code, with a search for lower electronic states, 2 runs (96 to 105 atoms): 70 to 144 s each on 16 vCPUs (AMD EPYC).", "RPBE single point on a slab in our DFT code, with a search for lower electronic states, 2 runs (96 to 105 atoms): 52 to 62 s each on 16 vCPUs (AMD EPYC).", "searches for saddles and their ends with a learned potential, and not DFT (105 atoms): 9 s on one shared H100.", "rev-vdW-DF2 force constants of an adsorbate by finite differences in our DFT code, 2 runs (105 atoms): 838 to 1,568 s each on 16 vCPUs (AMD EPYC, Intel Xeon)."]}